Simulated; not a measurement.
{"formula": "Ge", "space_group": "Fd-3m", "property": "point defect", "of": {"defect": "interstitial H"}, "method": {"name": "r²SCAN supercell at one k-point, searched from several starting structures in PBEsol, corrected for its size, and set against HSE06's band edges, with the energies of the states that are stable or nearly so from a larger supercell of 128 atoms", "program": "VASP 6.6.1, with our DFT code for the band edges and the permittivity, and pydefect 0.10.1 for the correction", "known_error": "Hydrogen's levels were 0.07 eV from measured ones on average in eight semiconductors; formation energies were 0.5 eV off for Schottky and Frenkel pairs, nearly all in halides, and a like calculation of neutral oxygen vacancies was 0.8 eV off; those tests had no larger supercell. This method failed a later check on impurities in Ge, which was that check's only host with a gap under 1 eV. It missed 7 of 21 measured levels, and we allowed at most a fifth. With each missed one put at a band edge, it was off by 24% of the gap on average, and a guess of mid-gap by 23%. That leaves out 9 more, which it hadn't settled or hadn't been run for."}, "notes": ["H₂ is taken as no richer than at 1000 K and 1 bar, and all else is at 0 K.", "Only the nearest neighbours are listed, so longer bonds may be left out."], "caution": "Some of these results are doubtful; see the notes after them.", "structure": {"origin_choice": 2, "cell": {"a": 5.673}, "sites": [["Ge", "8a", 0.125, 0.125, 0.125]], "relaxed_in": "r²SCAN", "starting_structure": "a measured one from the Crystallography Open Database"}, "values": {"host_band_gap_eV": 0.77, "stable_charges": [1, -1], "transition_levels": [{"charges": "+1/-1", "above_valence_band_eV": 0.4, "below_conduction_band_eV": 0.37}], "formation_energy_with_fermi_level_at_valence_band_top_eV": {"+1": 1.89, "0": 2.48, "-1": 2.68}, "formation_energy_with_fermi_level_in_mid_gap_eV": 2.27, "growth_for_these_energies": {"favours_the_defect": "most", "chemical_potentials_from_elements_at_0_K_eV": {"H": -0.71}, "in_equilibrium_with": ["H₂ gas at 1000 K and 1 bar"]}, "capture_of_a_carrier": {"charge_before": 0, "captures": "electron", "zero_phonon_line_eV": 0.55, "relaxation_energy_eV": 1.0, "mean_phonon_energy_meV": null, "huang_rhys_factor": null, "classical_barrier_to_nonradiative_capture_eV": null, "emission_peak_if_radiative_eV": null, "emission_width_at_300_K_eV": null}}, "ground_state": {"method": "r²SCAN", "program": "our DFT code", "energy_above_hull_meV_per_atom": 0, "magnetic_order": "none"}, "notes_on_the_results": {"notes": ["Charges from +1 to −1 were calculated, in a supercell of 54 atoms whose images lie 12.0 Å apart. There, at one mean-value k-point, away from Γ, VASP relaxed ten defect structures with PBEsol, and then, with r²SCAN, the best at each charge that the defect held. A relaxation stops, often at its first step in the second functional, once it is predicted to gain under 4 meV more in the first or 8 meV in the second, and that gain is counted. One that runs out of steps may have up to 50 meV left. The size correction (after Kumagai and Oba) uses a static permittivity of 17.5. Across a direct gap of only 0.37 eV that permittivity may be too large, and so the correction too small.", "Aligned by the mean electrostatic potential, HSE06's valence-band top lies 0.12 eV below r²SCAN's, and its conduction-band bottom 0.24 eV above r²SCAN's, whose gap is 0.41 eV with the supercell's settings. Unless it is said below, a deep level stays put while those edges move, so its depth changes by that edge's shift.", "With r²SCAN, VASP also relaxed the states that are stable or nearly so in a larger supercell, of 128 atoms whose images lie 16.0 Å apart, and corrected them likewise. That changed their energies by +0.03 eV at +1, +0.01 eV at 0 and 0.00 eV at −1. The results include those changes, while the structures, the relaxation that follows a capture and any other state's energy are the first cell's. Counting from the valence-band top, the first cell alone gave (+1/−1) at 0.41 eV.", "The level (+1/−1) takes more than one electron at once (negative U), and there the charge 0 lies 0.19 eV higher.", "At a charge of +1, it has 2 Ge at 1.63 Å. At a charge of −1, it has 1 Ge at 1.64 Å.", "At a charge of 0 the defect can capture an electron from the conduction-band bottom, which frees 0.55 eV. The atoms then rearrange, by 8.8 amu^½ Å in mass-weighted distance, and give 1.00 eV to phonons, which is more than that, so it gives off no light. An atom moves by 1.5 Å or more, so that distance is too long if a like site lies nearer. By the forces that set off that motion, the phonons' mean energy is 5 meV, and so the Huang–Rhys factor is 195. The two states' parabolas cross 0.05 eV up, which is the classical barrier to capture without light. Any error in HSE06's gap passes into these energies. This capture is at the level (0/−1), 0.21 eV above the valence-band top and 0.55 eV below the conduction-band bottom. That isn't among the levels above, since the state at a charge of 0 misses being stable by 0.19 eV where it comes nearest. In that state, with one unpaired electron and 65% of the atoms' spin on two Ge, it has 2 Ge at 1.66 Å. One pair of parabolas doesn't describe so long a move, so the phonons' energy, the Huang–Rhys factor and the barrier can't be trusted. In our tests in GaN, this method's emission peaks were 0.15 to 0.9 eV too low.", "The remaining notes are on the crystal's structure and ground state.", "In r²SCAN, a gap as narrow as this crystal's is often half the real one, or less."]}, "run_times": {"this_property": ["Our DFT code, r²SCAN single point (2 atoms, 6×6×6 k-mesh): 4 s on 4 vCPUs (Intel Xeon).", "Our DFT code, HSE06 single point with band energies (2 atoms, 7×7×7 k-mesh, bands at 3 k-points): 10 s on 16 vCPUs (AMD EPYC).", "Our DFT code, r²SCAN single point with band energies (2 atoms, 7×7×7 k-mesh, bands at 4 k-points): 5 s on 4 vCPUs (Intel Xeon).", "Our DFT code, r²SCAN DFPT Γ-point phonons, permittivity and Born charges with their ground state (2 atoms, 9×9×9 k-mesh, 9×9×9 k-mesh for the density and further k-points of its own for the field's response): 20 s on 4 vCPUs (Intel Xeon).", "pydefect, finite-size charge corrections, 14 runs: 2 to 3 s each on 4 vCPUs (AMD EPYC), summing to 35 s.", "Its runs, timed or not, include those on the perfect crystal, and any on an element, but not those behind its hull of competing phases."]}}